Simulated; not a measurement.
{"formula": "RbK2CeBr6", "space_group": "P2_1/c", "property": "relaxed structure and formation energy", "method": {"name": "r²SCAN+U (U = 1 eV on Ce)", "program": "dft", "known_error": "On oxides and halides of Ce and uranium in our tests, it missed measured formation enthalpies by 0.04 eV per atom on average."}, "notes": ["A learned potential took the relaxation's first steps, and DFT finished it. No distortion of lower symmetry was looked for, except any that an order of spins or orbitals brings, so the crystal may be unstable against one.", "The hull is built from a list of measured and predicted phases of these elements, in the same method. Most of those were relaxed by a learned potential and then loosely by DFT, which in a few left the potential's cell as it was.", "The energies of the metals with a U, and of O₂, F₂ and Cl₂, each have a shift that is fitted to measured formation enthalpies.", "A label such as Br1 counts that element's sites, in the structure's order.", "The formation energy is relative to bcc Rb, bcc K, Ce's fitted energy and solid Br₂.", "The electrons with a U may settle in several states, and this is the lowest that a search found in this cell. The moment on Ce is the spin alone, without the orbital moment, which opposes the spin and is usually larger.", "In our tests on UO₂, CeO₂ and CeF₃, the gap in r²SCAN+U was about 1 to 3 eV too narrow (against the measured gaps in Chen and Kaltsoyannis, J. Phys. Chem. C 126, 11426, 2022; Lukens et al., Chemical Science, 2023; and Itoh et al., Journal of Luminescence, 2009).", "r²SCAN+U can choose the wrong magnetic order, or give one to a crystal that really has none."], "caution": "Some of these results are doubtful; see the notes after them.", "structure": {"cell": {"a": 7.902, "b": 8.667, "c": 13.516, "beta": 122.45}, "sites": [["Rb", "2a", 0, 0, 0], ["K", "4e", 0.2025, 0.0798, 0.7326], ["Ce", "2d", 0.5, 0, 0.5], ["Br", "4e", 0.1433, 0.1686, 0.4472], ["Br", "4e", 0.2487, 0.7218, 0.4062], ["Br", "4e", 0.4186, 0.0808, 0.2683]], "relaxed_in": "r²SCAN+U (U = 1 eV on Ce)", "before_relaxation": {"source": "a calculated one from the Alexandria database", "space_group": "P2_1/c", "cell": {"a": 8.034, "b": 8.627, "c": 14.149, "beta": 123.97}, "sites": [["Rb", "2a", 0, 0, 0], ["K", "4e", 0.2118, 0.0808, 0.7444], ["Ce", "2d", 0.5, 0, 0.5], ["Br", "4e", 0.1404, 0.1746, 0.4331], ["Br", "4e", 0.2534, 0.7177, 0.4144], ["Br", "4e", 0.4201, 0.0683, 0.2745]]}}, "values": {"formation_energy_eV_per_atom": -2.102, "energy_above_hull_meV_per_atom": 30, "band_gap_eV": 2.15, "gap_is_direct": true, "least_direct_gap_eV": 2.15, "density_g_per_cm3": 3.33, "volume_Å3_per_atom": 39.06, "magnetic_order": "ferromagnetic", "kind_of_order_is_decided_in_this_method": false, "net_moment_μB_per_formula_unit": 1.0, "dimensions_of_bonding": 3, "is_polar": false, "nearest_neighbours_Å": {"Ce–Br": 2.9, "K–Br": 3.3, "Rb–Br": 3.3}, "neighbours": {"Rb": "6 Br (2 at 3.30, 2 at 3.42 and 2 at 3.44 Å) [RbBr₆ octahedron, angles 79 to 101°]", "K": "7 Br at 3.30 to 3.85 Å", "Ce": "6 Br (2 at 2.90, 2 at 2.92 and 2 at 2.94 Å) [CeBr₆ octahedron]", "Br1": "1 Ce at 2.90 Å, 3 K (1 at 3.30, 1 at 3.71 and 1 at 3.85 Å) and 1 Rb at 3.30 Å", "Br2": "1 Ce at 2.94 Å, 2 K at 3.40 and 3.47 Å and 1 Rb at 3.44 Å", "Br3": "1 Ce at 2.92 Å, 2 K at 3.30 and 3.31 Å and 1 Rb at 3.42 Å"}, "lowest_mixture_of_other_formulas": [{"formula": "K2CeBr5", "space_group": "Pnma", "share_of_atoms": 0.4, "formation_energy_eV_per_atom": -2.16, "structure_is_from": "the Materials Project"}, {"formula": "Rb2CeBr5", "space_group": "Pnma", "share_of_atoms": 0.4, "formation_energy_eV_per_atom": -2.176, "structure_is_from": "the Materials Project"}, {"formula": "KBr", "space_group": "Fm-3m", "share_of_atoms": 0.2, "formation_energy_eV_per_atom": -1.988, "structure_is_from": "the Materials Project"}], "energy_above_that_mixture_meV_per_atom": 30}, "notes_on_the_results": {"notes": ["Another structure of this formula, one from the Materials Project in space group Fm-3m, lies 123 meV per atom above the crystal.", "The magnetic order is undecided, since the lowest states are too close to rank with confidence. The spins lie 7.9 Å or more apart and hardly couple, so they would be paramagnetic at all but the lowest temperatures.", "Occupations of the f shells' natural orbitals, out of 1 for each spin, with U = 1 eV on Ce: Ce, majority 1.00, 0.04, 0.03 × 2, 0.01 × 3 and minority 0.02 × 3, 0.01 × 3, 0.00.", "The band gap is direct, at the zone-boundary point k = (0, 0.5, 0). Both edges of the gap belong to the majority spin. The valence bands are as high at Γ, to within 0.01 eV. Here k is in the reciprocal axes of the conventional cell."]}, "run_times": {"relaxation_and_ground_state": ["The learned potential PET-MAD, first guess at the structure, which DFT may not use (20 atoms): 9 s on 4 vCPUs (AMD EPYC).", "r²SCAN+U single point, 6 runs (20 atoms): from 52 s (12 k-points, light settings) to 1.8 min (12 k-points, spin-polarised) on 4 vCPUs (Intel Xeon), summing to 7.7 min.", "r²SCAN+U single point, 8 runs (spin-polarised, light settings): from 21 s (20 atoms, 12 k-points) to 59 s (40 atoms, 8 k-points) on 16 vCPUs, summing to 4.4 min.", "r²SCAN+U search for the lowest filling of the orbitals, 2 runs (20 atoms, 4 k-points, spin-polarised, light settings): 67 to 68 s each on 4 vCPUs (Intel Xeon).", "r²SCAN+U relaxation, 3 runs (20 atoms, spin-polarised): from 2.8 min (60 k-points, 2 steps) to 5.8 min (12 k-points, 14 steps) on 16 vCPUs (Intel Xeon), summing to 12 min.", "r²SCAN+U single point with band energies, 2 runs (20 atoms, 60 k-points, spin-polarised): 1.9 min (bands at 28 k-points) and 2.4 min (bands at 57 k-points) on 16 vCPUs (Intel Xeon).", "Together these used 6.2 vCPU-hours."]}}